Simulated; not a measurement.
{"formula": "Y3Fe4CmO12", "space_group": "Pm", "property": "electric field gradients and quadrupole couplings", "method": {"name": "r²SCAN+U (U = 2.5 eV on Fe)", "program": "dft", "known_error": "In our tests on 74 crystals, none a known magnet or with a U, 83 quadrupole couplings lay typically 10% from the measured ones, but small ones can be far off, and in four salts with nearly degenerate d orbitals Fe's Mössbauer splittings were mostly 1.6 to 3 times too large."}, "notes": ["The gradients are for atoms at rest. Vzz is the tensor's principal value of largest size. A coupling is the size of eQVzz/h, for the isotope's tabulated quadrupole moment Q (Stone, IAEA, INDC(NDS)-0833, 2021). A site's number counts its element's sites in the structure's order.", "Spin–orbit coupling is left out, which can move the gradients at and beside Cm. In our tests it moved some heavy elements' by next to nothing, and Bi's in Bi₂Se₃ by over half.", "The gradients are those of the magnetic state, whose order, uneven filling of the orbitals or slight distortion can give a site a gradient or an asymmetry that the structure's symmetry forbids. Where it makes a site's atoms differ, the largest is given. An NQR line leaves out the hyperfine field of that order, which would split it.", "The remaining notes are on the crystal's structure and ground state.", "Nearly all the compounds of Cm from which the hull is built are copies of like elements' compounds, so a missing competing phase is likelier than usual.", "In our tests on oxides, the gap in r²SCAN with a U missed measured ones by 0.5 eV on average, and was about as often too wide as too narrow.", "With spin–orbit coupling a gap in r²SCAN+U is usually too narrow, so it needn't be nearer the real one than the gap without.", "r²SCAN+U can choose the wrong magnetic order, or give one to a crystal that really has none."], "caution": "Some of these results are doubtful; see the notes after them.", "values": {"sites": {"Y1": {"Vzz_1e21_V_per_m2": -7.15, "asymmetry": 0.57}, "Y2": {"Vzz_1e21_V_per_m2": -7.73, "asymmetry": 0.38}, "Y3": {"Vzz_1e21_V_per_m2": -7.92, "asymmetry": 0.31}, "Fe1": {"Vzz_1e21_V_per_m2": 1.63, "asymmetry": 0.9}, "Fe2": {"Vzz_1e21_V_per_m2": 1.04, "asymmetry": 0.48}, "Cm": {"Vzz_1e21_V_per_m2": null}, "O1": {"Vzz_1e21_V_per_m2": 4.15, "asymmetry": 0.23, "Vzz_axis": "along b", "isotope": "17O", "quadrupole_coupling_size_MHz": 2.57, "highest_NQR_line_MHz": 0.763}, "O2": {"Vzz_1e21_V_per_m2": 4.13, "asymmetry": 0.27, "Vzz_axis": "along b", "isotope": "17O", "quadrupole_coupling_size_MHz": 2.56, "highest_NQR_line_MHz": 0.756}, "O3": {"Vzz_1e21_V_per_m2": 4.02, "asymmetry": 0.22, "Vzz_axis": "along b", "isotope": "17O", "quadrupole_coupling_size_MHz": 2.49, "highest_NQR_line_MHz": 0.739}, "O4": {"Vzz_1e21_V_per_m2": 4.35, "asymmetry": 0.2, "Vzz_axis": "along b", "isotope": "17O", "quadrupole_coupling_size_MHz": 2.69, "highest_NQR_line_MHz": 0.801}, "O5": {"Vzz_1e21_V_per_m2": 4.01, "asymmetry": 0.61, "Vzz_axis": "at 20° to its shortest bond (to Fe)", "isotope": "17O", "quadrupole_coupling_size_MHz": 2.48, "highest_NQR_line_MHz": 0.702}, "O6": {"Vzz_1e21_V_per_m2": 4.17, "asymmetry": 0.5, "Vzz_axis": "at 20° to its shortest bond (to Fe)", "isotope": "17O", "quadrupole_coupling_size_MHz": 2.58, "highest_NQR_line_MHz": 0.74}, "O7": {"Vzz_1e21_V_per_m2": 3.95, "asymmetry": 0.61, "Vzz_axis": "at 21° to its shortest bond (to Fe)", "isotope": "17O", "quadrupole_coupling_size_MHz": 2.44, "highest_NQR_line_MHz": 0.689}, "O8": {"Vzz_1e21_V_per_m2": 4.05, "asymmetry": 0.7, "Vzz_axis": "at 18° to its shortest bond (to Fe)", "isotope": "17O", "quadrupole_coupling_size_MHz": 2.51, "highest_NQR_line_MHz": 0.698}}}, "structure": {"cell": {"a": 5.318, "b": 7.663, "c": 5.613, "beta": 89.92}, "sites": [["Y", "1a", 0, 0, 0], ["Y", "1a", 0.4638, 0, 0.5036], ["Y", "1b", 0.5004, 0.5, 0.6369], ["Fe", "2c", 0.4819, 0.2474, 0.0697], ["Fe", "2c", 0.9808, 0.2482, 0.5684], ["Cm", "1b", 0.9648, 0.5, 0.1317], ["O", "1a", 0.5952, 0, 0.1127], ["O", "1a", 0.8696, 0, 0.6089], ["O", "1b", 0.0927, 0.5, 0.5407], ["O", "1b", 0.3853, 0.5, 0.0305], ["O", "2c", 0.1754, 0.1908, 0.2662], ["O", "2c", 0.2844, 0.1906, 0.7685], ["O", "2c", 0.6714, 0.3046, 0.377], ["O", "2c", 0.783, 0.3012, 0.8682]], "relaxed_in": "r²SCAN+U (U = 2.5 eV on Fe)", "starting_structure": "a guess, made by putting other elements into another crystal's structure, with its cell estimated from like compounds, by learned potentials and a fit to DFT's volumes"}, "ground_state": {"method": "r²SCAN+U", "program": "dft", "energy_above_hull_meV_per_atom": 3, "magnetic_order": "ferrimagnetic", "kind_of_order_is_decided_in_this_method": false}, "notes_on_the_results": {"notes": ["In 10²¹ V/m², Vzz comes out as −31.0 (asymmetry 0.14) at Cm. That isn't given as a value, since the f shell may be partly filled, and this calculation can't be relied on for which of its orbitals are filled.", "By Löwdin's projections, O1's p orbital along the axis of Vzz holds 1.67 electrons, and the two across it 1.73 each on average; O4's p orbital along the axis of Vzz holds 1.66 electrons, and the two across it 1.71 each on average; O6's p orbital along the axis of Vzz holds 1.67 electrons, and the two across it 1.73 each on average. These counts move charge from anions to cations, so they compare only between sites with like neighbours, and to about 0.03 electron. In our tests an imbalance of under 0.2 electron followed the gradient poorly.", "Where the asymmetry is near 1, Vzz's sign and axis say little.", "The remaining notes are on the crystal's structure and ground state.", "The magnetic order is undecided, since most of the net moment is that of Cm spins, alone or in chains or layers, on which the other spins' couplings largely cancel, and no order was obtained that differs only in that these alternate."]}, "run_times": {"this_property": ["r²SCAN+U single point with electric field gradients (20 atoms, 180 k-points, spin-polarised): 3.1 min on 16 vCPUs (Intel Xeon).", "r²SCAN+U single point (20 atoms, 180 k-points, spin-polarised): 3.3 min on 16 vCPUs (Intel Xeon).", "Together these used 1.7 vCPU-hours."]}}